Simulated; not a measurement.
{"formula": "Li3Ce3PaSe8", "space_group": "R-3m", "property": "band gap", "method": {"name": "HSE06, without phonons or spin–orbit coupling", "program": "dft", "known_error": "We have no test on such magnets, and in our tests on four magnetic dioxides of actinides HSE06 missed the measured gap by 0.3 eV on average."}, "notes": ["Spin–orbit coupling, which is left out, splits a partly filled f shell, and may change this gap markedly.", "Coordinates of k are in the reciprocal axes of the conventional cell.", "The remaining notes are on the crystal's structure and ground state.", "Few compounds of Pa have been made, so a missing competing phase is likelier than usual.", "r²SCAN leaves the 4f electron of trivalent Ce at the Fermi level, which can make an insulator a metal. A partly filled 4f shell has several states in r²SCAN, and a calculation can end in one that is up to 0.1 eV per atom above the lowest.", "A partly filled 5f shell has several states in r²SCAN, and a calculation can end in one that is up to 0.1 eV per atom above the lowest, with another gap and another ranking of the magnetic orders.", "r²SCAN puts the filled 5f levels of protactinium too high and the empty ones too low, so the real gap may be much wider than r²SCAN's.", "r²SCAN+rVV10 can choose the wrong magnetic order, or give one to a crystal that really has none."], "caution": "The crystal's structure or ground state is in some doubt; see the notes after the results.", "values": {"band_gap_eV": 1.61, "gap_type": "direct", "valence_top_at": "Γ", "conduction_bottom_at": "Γ", "least_direct_gap_eV": 1.61, "band_gap_with_spin_orbit_eV": null}, "structure": {"cell": {"a": 8.5, "c": 19.111}, "sites": [["Li", "9d", 0.5, 0, 0.5], ["Ce", "9e", 0.5, 0, 0], ["Pa", "3a", 0, 0, 0], ["Se", "6c", 0, 0, 0.247], ["Se", "18h", 0.1606, 0.8394, 0.0845]], "relaxed_in": "r²SCAN+rVV10", "starting_structure": "a calculated one from the Alexandria database"}, "ground_state": {"method": "r²SCAN+rVV10", "program": "dft", "energy_above_hull_meV_per_atom": 47, "band_gap_eV": 0.41, "band_gap_with_spin_orbit_eV": 0.28, "magnetic_order": "ferromagnetic", "kind_of_order_is_decided_in_this_method": false}, "notes_on_the_results": {"notes": ["Both edges belong to the majority spin.", "The valence bands are as high at the zone-boundary point k = (0, 0, 1.5), to within 0.01 eV.", "HSE06 with spin–orbit coupling isn't set up here for magnets. The change that the coupling makes in r²SCAN+rVV10 would leave a gap of 1.48 eV, but what it does to this partly filled shell there needn't hold in HSE06.", "The remaining notes are on the crystal's structure and ground state.", "The ground state's moments on protactinium are the spins alone, without the orbital moments that spin–orbit coupling brings. The real moments on protactinium, and their order, may be quite different, or they may vanish.", "The magnetic order is undecided, since the lowest states are too close to rank with confidence.", "The gap depends on the order: in r²SCAN+rVV10 and on the same k-points, another state, with opposed spins and no net moment, has a gap that is 0.10 eV wider."]}, "run_times": {"this_property": ["HSE06 single point with band energies, 2 runs (15 atoms, 3×3×3 k-mesh, bands at 4 k-points, spin-polarised): 6.2 to 7.2 min each on 16 vCPUs (Intel Xeon).", "PBEsol+U single point, 6 runs (15 atoms, 9 k-points, spin-polarised): 24 s to 5.5 min each on 4 vCPUs (Intel Xeon), summing to 23 min.", "PBEsol+U search for the lowest filling of the orbitals (15 atoms, 9 k-points, spin-polarised, light settings): 1.9 min on 4 vCPUs (Intel Xeon).", "Together these used 5.2 vCPU-hours."]}}